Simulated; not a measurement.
{"formula": "K5CuPoO2", "space_group": "P4/mmm", "property": "relaxed structure and formation energy", "method": {"name": "r²SCAN+rVV10", "program": "our DFT code", "known_error": "On compounds with a large volume per atom in our tests, it missed measured formation enthalpies by 0.06 eV per atom and volumes by 1.7% on average."}, "notes": ["A learned potential took the relaxation's first steps, and DFT finished it. No distortion of lower symmetry was looked for, except any that an order of spins or orbitals brings, so the crystal may be unstable against one.", "The values with spin–orbit coupling rest on a further run, with no atom moved. All the others leave it out. In our tests on six compounds, our DFT code and VASP differed by 0.01 eV per atom on average in the coupling's effect on the formation energy.", "The hull is built from a list of measured and predicted phases of these elements, in the same method. Most of those were relaxed by a learned potential and then loosely by DFT, which in a few left the potential's cell as it was.", "In our tests the cohesive energies of 22 transition metals missed by 0.4 eV per atom on average, and a compound carries its elements' errors in proportion.", "Without spin–orbit coupling, which lowers free atoms of Tl, Pb, Bi and Po, the cohesive energy is too high.", "The density takes Po's mass number as 209.", "A label such as K1 counts that element's sites, in the structure's order.", "The formation energy is relative to bcc K, fcc Cu, simple cubic Po and O₂ molecules.", "Our list of phases has no other structure of this formula, so none was compared.", "Nearly all the compounds of Po from which the hull is built are copies of like elements' compounds, so a missing competing phase is likelier than usual.", "r²SCAN binds monovalent Cu in oxides too weakly against divalent Cu and the metal, by about 0.1 eV for each Cu atom in our test against measurement. So it makes Cu₂O unstable against CuO and Cu, though the real one is stable.", "Polonium has no stable isotope, so this crystal is radioactive.", "r²SCAN+rVV10 puts Cu's and Ag's filled d levels too high, so such a compound's gap is typically 0.6 to 1.1 eV too narrow, and can close."], "values": {"formation_energy_eV_per_atom": -1.191, "energy_above_hull_meV_per_atom": 0, "cohesive_energy_eV_per_atom": 3.07, "band_gap_eV": 1.22, "gap_is_direct": false, "least_direct_gap_eV": 1.27, "density_g_per_cm3": 3.21, "volume_Å3_per_atom": 28.71, "magnetic_order": "none", "formation_energy_with_spin_orbit_eV_per_atom": -1.167, "band_gap_with_spin_orbit_eV": 1.15, "least_direct_gap_with_spin_orbit_eV": 1.23, "dimensions_of_bonding": 3, "is_polar": false, "nearest_neighbours_Å": {"Cu–O": 1.78, "K–O": 2.68, "K–Po": 3.62}, "neighbours": {"K1": "2 O at 2.68 Å (180° apart), 8 K at 3.62 Å and 4 Po at 3.80 Å", "K2": "2 O at 2.70 Å (169° apart), 2 Cu at 3.38 Å, 2 K at 3.62 Å and 2 Po at 3.62 Å", "Cu": "2 O at 1.78 Å (180° apart)", "Po": "12 K (8 at 3.62 and 4 at 3.80 Å) [cuboctahedron]", "O": "1 Cu at 1.78 Å and 5 K (1 at 2.68 and 4 at 2.70 Å) [OCuK₅ octahedron, angles 85 to 95°]"}, "lowest_mixture_of_other_formulas": [{"formula": "K3CuO2", "space_group": "P4_12_12", "share_of_atoms": 0.667, "formation_energy_eV_per_atom": -1.22, "structure_is_from": "the Materials Project"}, {"formula": "K2Po", "space_group": "Pnma", "share_of_atoms": 0.333, "formation_energy_eV_per_atom": -1.07, "structure_is_by_analogy": true}], "energy_above_that_mixture_meV_per_atom": -21}, "structure": {"cell": {"a": 5.38, "c": 8.927}, "sites": [["K", "1a", 0, 0, 0], ["K", "4i", 0, 0.5, 0.2714], ["Cu", "1b", 0, 0, 0.5], ["Po", "1c", 0.5, 0.5, 0], ["O", "2g", 0, 0, 0.3004]], "relaxed_in": "r²SCAN+rVV10", "before_relaxation": {"source": "a guess, made by putting other elements into another crystal's structure, with its cell estimated from like compounds, by learned potentials and a fit to DFT's volumes", "space_group": "P4/mmm", "cell": {"a": 5.394, "c": 8.949}, "sites": [["K", "1a", 0, 0, 0], ["K", "4i", 0, 0.5, 0.2726], ["Cu", "1b", 0, 0, 0.5], ["Po", "1c", 0.5, 0.5, 0], ["O", "2g", 0, 0, 0.3009]]}}, "notes_on_the_results": {"notes": ["The relaxed crystal is itself among the listed phases, one built by analogy with a form of K₅CuO₂Te.", "No moments survive from a start with parallel spins.", "The band gap is indirect, from Z to Γ. The least direct gap lies at Γ."]}, "run_times": {"relaxation_and_ground_state": ["The learned potential PET-MAD, first guess at the structure, which DFT may not use (9 atoms): 10 s on 4 vCPUs (Intel Xeon).", "Our DFT code, r²SCAN+rVV10 single point, 3 runs (9 atoms): from 22 s (150 k-points) to 34 s (36 k-points, spin-polarised) on 4 vCPUs (Intel Xeon), summing to 88 s.", "Our DFT code, r²SCAN+rVV10 relaxation (9 atoms, 36 k-points, 7 steps): 78 s on 4 vCPUs (Intel Xeon).", "Our DFT code, r²SCAN+rVV10 single point with band energies, 2 runs (9 atoms, 36 k-points): 21 s (bands at 21 k-points) and 31 s (bands at 44 k-points) on 4 vCPUs (Intel Xeon).", "Our DFT code, r²SCAN+rVV10+SOC single point with band energies (9 atoms, 36 k-points, bands at 11 k-points): 41 s on 16 vCPUs (Intel Xeon).", "Together these used 26 vCPU-minutes."]}}